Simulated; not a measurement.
{"material": "amorphous Hf₀.₆Zr₀.₄O₂ on monolayer MoS₂", "family": "amorphous insulators on monolayer channels", "design": {"channel": "MoS2", "host": "Hf", "guest": "Zr", "share": 0.4, "nitrogen": 0}, "what": "one periodic stack of amorphous Hf₀.₆Zr₀.₄O₂ and monolayer MoS₂, with two interfaces", "formula": "Hf21Mo12Zr14H8O74S24", "method": "A stack is periodic, with one perfect trigonal prismatic sheet of 12 formula units between the two faces of a film of the insulator. The film was melted and quenched alone by the learned potential PET-MAD, with every mass set to 25 u, and four hydrogens on each face, which extra anions balance (two H₂O in an oxide). Restraints kept it within 21 Å, the anions apart, and each hydrogen on an anion near its face. That potential, with D3's dispersion, laid the sheet on the film and set the stack's height. Then r²SCAN+rVV10 relaxed its atoms for up to about eight steps at Γ, and r²SCAN at one other k-point lined up the sheet and the film's middle by the potentials at their atoms. The insulator's edges are medians over 6 cells of the glass alone, which PET-MAD quenched and r²SCAN relaxed. They are from PBE0 with 1/ε∞ of exact exchange, in one snapshot of PET-MAD's zero-point and 300 K vibrations. The sheet is cut from the 2H crystal, as r²SCAN+rVV10 relaxes that. Its edges are the free sheet's in HSE06, each moved as spin–orbit coupling moves r²SCAN's. The code is our DFT code, but for the crystal, the spin–orbit shifts and the glass's ε∞, which are VASP's.", "check_against_measurements": {"summary": "This method failed its check, against 20 barriers for holes by photoemission on MoS₂ and WS₂ of one or more layers. A change of insulator was 1.31 eV off (root mean square), where 0.5 was allowed and predicting no change gives 1.28. The values were 1.0 eV off, and the worst, one each of TiO₂ and ZnO, 2.5 eV. Three changes of channel on silica were 0.95 eV off, against 0.57. Six conduction edges by internal photoemission were from 0.4 eV too low to 1.4 eV too high. These figures are from before hydrogen was tethered to the anions in the melt. The channel's gap, which the barrier for electrons subtracts, is unchecked, as are the density, the permittivity and the bonds.", "properties": {}}, "caveats": ["The barriers rest on the dipoles of the film's faces, which the potential and the assumed amount of hydrogen set, and the standard errors leave that out. The potential feels no long-range field, and nothing keeps a film unpolarised. So a stack's barriers are for the film's middle, between faces whose own can differ by 2 eV. An insulator that is grown on a sheet may meet it quite differently, and its screening of the sheet's gap isn't included.", "A stack has a gap if r²SCAN gives it over 0.3 eV at its one k-point. The others are averaged in, and the mean is unsound if they are the majority.", "By our own rule, a cell is partly crystallised if its cations' strongest Bragg peak is over half a perfect crystal's. Glassy ones have 0.15 to 0.4 of it, and some lie between.", "The hybrid's gaps of these glasses can miss those of real films by about 2 eV either way. Silica's is 9.9 eV against a measured 8.9 (Afanas'ev and Stesmans, 2000).", "The quick quench leaves defects in some films, such as molecules of water, or silicon with under four anions."], "against_photoemission": "This very pair wasn't compared. In the check's Hf₀.₆₄Al₀.₃₆O₁.₈₂ on multilayer MoS₂, the barrier for holes is 0.34 eV below one group's measured value. In the check's HfO₂ on multilayer MoS₂, the barrier for holes is 0.19 eV above the median of 2 series of measurements (whose values span 0.2 eV). This design may miss by another amount.", "this_stack": {"electron_barrier_ev": 2.057, "hole_barrier_ev": 1.652, "r2scan_gap_at_one_k_point_ev": 2.152}, "mean_of_all_stacks": {"electron_barrier_ev": 2.072, "hole_barrier_ev": 1.637, "percent_with_a_gap": 100.0}, "partly_crystallised": false, "strongest_bragg_peak_of_the_cations": 0.319, "closest_pair_across_without_hydrogen": {"atoms": "S–O", "angstrom": 3.22}, "hydrogens_on_no_anion": 0, "oxygens_with_two_or_more_hydrogens": 1, "quench_ps": 14.1, "structure_from_learned_potential": {"lattice_angstrom": [[11.0, 0.0, 0.0], [-5.5, 9.526, 0.0], [0.0, 0.0, 26.325]], "sites_fractional": [["Mo", 0.1687, 0.6693, 0.0575], ["S", 0.8356, 0.3352, 0.9979], ["S", 0.8349, 0.3355, 0.116], ["Mo", 0.3352, 0.0017, 0.057], ["S", 0.003, 0.6691, 0.998], ["S", 0.0017, 0.6691, 0.1161], ["Mo", 0.1686, 0.1683, 0.0569], ["S", 0.8362, 0.836, 0.9978], ["S", 0.8356, 0.8359, 0.1159], ["Mo", 0.3356, 0.502, 0.0576], ["S", 0.0022, 0.1688, 0.998], ["S", 0.0019, 0.1683, 0.1158], ["Mo", 0.5019, 0.8357, 0.0571], ["S", 0.1694, 0.5033, 0.999], ["S", 0.1685, 0.5023, 0.1166], ["Mo", 0.5014, 0.3345, 0.0567], ["S", 0.169, 0.0018, 0.998], ["S", 0.1687, 0.0021, 0.116], ["Mo", 0.669, 0.6695, 0.0567], ["S", 0.3349, 0.3356, 0.9981], ["S", 0.3351, 0.3347, 0.1161], ["Mo", 0.8352, 0.0019, 0.0569], ["S", 0.5013, 0.6688, 0.9982], ["S", 0.5027, 0.6697, 0.1162], ["Mo", 0.6688, 0.1685, 0.0569], ["S", 0.3351, 0.8351, 0.9983], ["S", 0.3357, 0.8361, 0.1163], ["Mo", 0.8366, 0.5022, 0.0567], ["S", 0.502, 0.168, 0.9978], ["S", 0.502, 0.1687, 0.1159], ["Mo", 0.0024, 0.8353, 0.057], ["S", 0.6691, 0.5021, 0.9978], ["S", 0.6694, 0.5023, 0.1149], ["Mo", 0.0018, 0.3352, 0.0572], ["S", 0.6685, 0.0019, 0.998], ["S", 0.669, 0.0025, 0.116], ["O", 0.2536, 0.4667, 0.7713], ["Zr", 0.7774, 0.4578, 0.6238], ["Zr", 0.1016, 0.2285, 0.6273], ["Hf", 0.5564, 0.9962, 0.4002], ["Zr", 0.6953, 0.0765, 0.6333], ["Zr", 0.1128, 0.3269, 0.4684], ["O", 0.1198, 0.0244, 0.463], ["O", 0.3978, 0.298, 0.5186], ["O", 0.7164, 0.3092, 0.759], ["Hf", 0.5459, 0.4479, 0.3019], ["O", 0.7178, 0.9263, 0.5887], ["O", 0.0075, 0.0398, 0.7655], ["O", 0.3253, 0.2383, 0.7907], ["Hf", 0.8605, 0.849, 0.5868], ["Zr", 0.8733, 0.2967, 0.5422], ["O", 0.0765, 0.9034, 0.5622], ["O", 0.8741, 0.1525, 0.4946], ["O", 0.4625, 0.7889, 0.5337], ["O", 0.5896, 0.3394, 0.4621], ["Zr", 0.262, 0.9831, 0.4144], ["Zr", 0.8413, 0.5466, 0.7708], ["O", 0.8306, 0.8741, 0.5105], ["Hf", 0.9389, 0.8485, 0.4499], ["O", 0.9897, 0.0184, 0.6281], ["O", 0.0755, 0.7933, 0.4096], ["O", 0.9859, 0.5205, 0.5904], ["O", 0.2635, 0.3036, 0.4242], ["Zr", 0.748, 0.5343, 0.4962], ["O", 0.835, 0.4676, 0.4282], ["O", 0.8609, 0.9263, 0.3979], ["Hf", 0.445, 0.2341, 0.6432], ["Hf", 0.8601, 0.0923, 0.3609], ["O", 0.3025, 0.2831, 0.6088], ["O", 0.0094, 0.4307, 0.4925], ["O", 0.594, 0.8541, 0.447], ["O", 0.1256, 0.4255, 0.884], ["O", 0.2433, 0.5077, 0.6053], ["Hf", 0.9945, 0.9354, 0.7029], ["Hf", 0.62, 0.6027, 0.6777], ["O", 0.9541, 0.6827, 0.4906], ["O", 0.9428, 0.5368, 0.831], ["O", 0.7407, 0.1834, 0.3754], ["Hf", 0.0447, 0.5978, 0.4362], ["O", 0.5163, 0.635, 0.6178], ["O", 0.5804, 0.5062, 0.2314], ["O", 0.992, 0.2804, 0.789], ["O", 0.6363, 0.6635, 0.3196], ["O", 0.2979, 0.6793, 0.829], ["O", 0.1274, 0.8671, 0.6916], ["O", 0.4821, 0.3852, 0.702], ["Hf", 0.1829, 0.2252, 0.3505], ["O", 0.8851, 0.3881, 0.6662], ["Hf", 0.5135, 0.3028, 0.7624], ["O", 0.6024, 0.0831, 0.4694], ["O", 0.3539, 0.8438, 0.4132], ["O", 0.5759, 0.4401, 0.6124], ["O", 0.2016, 0.0623, 0.3593], ["O", 0.8441, 0.6508, 0.5776], ["O", 0.1232, 0.2224, 0.5358], ["O", 0.65, 0.9183, 0.3511], ["O", 0.4139, 0.1045, 0.7032], ["Hf", 0.5318, 0.1813, 0.5183], ["O", 0.3389, 0.3447, 0.306], ["Hf", 0.6507, 0.7526, 0.391], ["Hf", 0.4143, 0.4617, 0.5662], ["O", 0.3206, 0.4951, 0.5013], ["Hf", 0.3162, 0.896, 0.6872], ["O", 0.6635, 0.1171, 0.5566], ["Zr", 0.0874, 0.4804, 0.8184], ["Zr", 0.6948, 0.9703, 0.5124], ["O", 0.0174, 0.5653, 0.3485], ["O", 0.7726, 0.5478, 0.6903], ["Zr", 0.1607, 0.2395, 0.7579], ["O", 0.5487, 0.6749, 0.7319], ["O", 0.4721, 0.1191, 0.3853], ["Hf", 0.2201, 0.1028, 0.5318], ["O", 0.6339, 0.2403, 0.6366], ["Zr", 0.1006, 0.5192, 0.6585], ["O", 0.3459, 0.0507, 0.4855], ["O", 0.3867, 0.1066, 0.5802], ["O", 0.3822, 0.8658, 0.7572], ["O", 0.2925, 0.6777, 0.6909], ["O", 0.7326, 0.3736, 0.5429], ["Zr", 0.401, 0.7329, 0.6046], ["Hf", 0.3782, 0.6637, 0.7565], ["O", 0.7451, 0.6675, 0.433], ["O", 0.5832, 0.556, 0.515], ["Hf", 0.0777, 0.7185, 0.557], ["O", 0.0011, 0.1405, 0.31], ["Zr", 0.4551, 0.4322, 0.4488], ["O", 0.9065, 0.7632, 0.7609], ["O", 0.0223, 0.5187, 0.7404], ["O", 0.2224, 0.759, 0.6143], ["O", 0.086, 0.3374, 0.688], ["O", 0.1696, 0.1539, 0.6906], ["O", 0.643, 0.4842, 0.7921], ["O", 0.022, 0.233, 0.4016], ["O", 0.9148, 0.2202, 0.6035], ["O", 0.781, 0.0971, 0.6998], ["Hf", 0.6605, 0.3206, 0.3872], ["O", 0.4608, 0.6087, 0.4161], ["Hf", 0.3624, 0.6906, 0.4638], ["O", 0.1936, 0.708, 0.4992], ["O", 0.5397, 0.4231, 0.3811], ["O", 0.1891, 0.5399, 0.4251], ["O", 0.8015, 0.7901, 0.6627], ["O", 0.6862, 0.3857, 0.3162], ["Hf", 0.8718, 0.2842, 0.7318], ["O", 0.4911, 0.9184, 0.645], ["H", 0.0631, 0.6558, 0.332], ["H", 0.9211, 0.5183, 0.336], ["H", 0.6515, 0.7179, 0.2892], ["H", 0.6038, 0.5154, 0.1961], ["H", 0.3231, 0.6529, 0.8605], ["H", 0.3665, 0.8975, 0.7891], ["H", 0.9171, 0.8185, 0.7908], ["H", 0.1121, 0.3704, 0.9137]]}, "structure_after_r2scan": {"lattice_angstrom": [[11.0, 0.0, 0.0], [-5.5, 9.526, 0.0], [0.0, 0.0, 26.325]], "sites_fractional": [["Mo", 0.2492, 0.7394, 0.0494], ["S", 0.9158, 0.4061, 0.9899], ["S", 0.9161, 0.4062, 0.1086], ["Mo", 0.4159, 0.0727, 0.0494], ["S", 0.0827, 0.7394, 0.9899], ["S", 0.0824, 0.7392, 0.1086], ["Mo", 0.2496, 0.2393, 0.0496], ["S", 0.9158, 0.9061, 0.9901], ["S", 0.9158, 0.9059, 0.1088], ["Mo", 0.4158, 0.5727, 0.0494], ["S", 0.0826, 0.2386, 0.9906], ["S", 0.0826, 0.2396, 0.1087], ["Mo", 0.5825, 0.9061, 0.0494], ["S", 0.2496, 0.5732, 0.9901], ["S", 0.2492, 0.5727, 0.1088], ["Mo", 0.5823, 0.4059, 0.0493], ["S", 0.2493, 0.0727, 0.9901], ["S", 0.2492, 0.0724, 0.1088], ["Mo", 0.7492, 0.7395, 0.0493], ["S", 0.4156, 0.406, 0.9901], ["S", 0.4161, 0.4063, 0.1087], ["Mo", 0.9154, 0.0723, 0.0496], ["S", 0.5824, 0.7393, 0.99], ["S", 0.5827, 0.7395, 0.1087], ["Mo", 0.7493, 0.2395, 0.0494], ["S", 0.4158, 0.9059, 0.99], ["S", 0.4159, 0.9061, 0.1087], ["Mo", 0.9161, 0.5726, 0.0492], ["S", 0.5825, 0.2393, 0.99], ["S", 0.5825, 0.2394, 0.1087], ["Mo", 0.0825, 0.906, 0.0494], ["S", 0.7492, 0.5727, 0.99], ["S", 0.7494, 0.5727, 0.1084], ["Mo", 0.0826, 0.4064, 0.0493], ["S", 0.7492, 0.0727, 0.9901], ["S", 0.749, 0.0727, 0.1088], ["O", 0.2271, 0.4475, 0.7736], ["Zr", 0.7532, 0.4367, 0.626], ["Zr", 0.0784, 0.2095, 0.6299], ["Hf", 0.5318, 0.9732, 0.4028], ["Zr", 0.6689, 0.0531, 0.6355], ["Zr", 0.0888, 0.306, 0.4705], ["O", 0.0945, 0.0043, 0.4661], ["O", 0.3743, 0.2747, 0.5206], ["O", 0.6906, 0.2886, 0.7608], ["Hf", 0.5185, 0.4233, 0.3036], ["O", 0.6935, 0.9046, 0.5916], ["O", 0.98, 0.0211, 0.7671], ["O", 0.2993, 0.2199, 0.7926], ["Hf", 0.8365, 0.8278, 0.5895], ["Zr", 0.8487, 0.2746, 0.545], ["O", 0.0525, 0.8812, 0.5647], ["O", 0.8501, 0.1297, 0.4981], ["O", 0.4383, 0.7665, 0.5365], ["O", 0.5655, 0.3166, 0.4633], ["Zr", 0.2384, 0.962, 0.4174], ["Zr", 0.8155, 0.5261, 0.7727], ["O", 0.8065, 0.8525, 0.5135], ["Hf", 0.9144, 0.8275, 0.4528], ["O", 0.9662, 0.9985, 0.63], ["O", 0.0503, 0.7727, 0.413], ["O", 0.9602, 0.4961, 0.5919], ["O", 0.2402, 0.2825, 0.426], ["Zr", 0.7228, 0.5103, 0.4972], ["O", 0.8122, 0.4487, 0.4276], ["O", 0.8369, 0.9029, 0.4], ["Hf", 0.4221, 0.2124, 0.6455], ["Hf", 0.835, 0.0683, 0.3629], ["O", 0.2781, 0.2583, 0.6109], ["O", 0.9802, 0.4063, 0.4937], ["O", 0.5718, 0.8326, 0.4492], ["O", 0.0994, 0.4066, 0.8872], ["O", 0.2155, 0.4804, 0.6089], ["Hf", 0.9702, 0.9164, 0.7049], ["Hf", 0.5942, 0.5811, 0.6799], ["O", 0.9287, 0.6591, 0.4933], ["O", 0.9149, 0.5158, 0.8336], ["O", 0.7164, 0.1609, 0.3782], ["Hf", 0.0212, 0.5758, 0.439], ["O", 0.4895, 0.6113, 0.6201], ["O", 0.5507, 0.4752, 0.2323], ["O", 0.9652, 0.2623, 0.7925], ["O", 0.6093, 0.64, 0.3209], ["O", 0.2726, 0.6597, 0.8316], ["O", 0.1031, 0.8482, 0.6929], ["O", 0.4579, 0.3641, 0.7042], ["Hf", 0.1566, 0.2017, 0.3531], ["O", 0.8609, 0.3688, 0.6691], ["Hf", 0.4874, 0.2816, 0.7648], ["O", 0.5776, 0.0598, 0.4722], ["O", 0.3294, 0.8218, 0.4172], ["O", 0.5513, 0.4174, 0.6147], ["O", 0.1749, 0.0392, 0.3624], ["O", 0.8215, 0.6301, 0.581], ["O", 0.1026, 0.2056, 0.5387], ["O", 0.6246, 0.8945, 0.3536], ["O", 0.3884, 0.0823, 0.7056], ["Hf", 0.5072, 0.1587, 0.5204], ["O", 0.3122, 0.3188, 0.3081], ["Hf", 0.626, 0.7288, 0.3928], ["Hf", 0.3888, 0.4361, 0.5681], ["O", 0.2974, 0.473, 0.5037], ["Hf", 0.2908, 0.8737, 0.6898], ["O", 0.6399, 0.0956, 0.5592], ["Zr", 0.0614, 0.4623, 0.8214], ["Zr", 0.6705, 0.9476, 0.5149], ["O", 0.0143, 0.5686, 0.3504], ["O", 0.7462, 0.5257, 0.6925], ["Zr", 0.1341, 0.2206, 0.7597], ["O", 0.5225, 0.6524, 0.734], ["O", 0.4475, 0.0969, 0.3887], ["Hf", 0.1954, 0.0807, 0.5347], ["O", 0.6107, 0.2183, 0.6393], ["Zr", 0.0752, 0.4976, 0.6608], ["O", 0.3202, 0.0272, 0.4887], ["O", 0.364, 0.0849, 0.5827], ["O", 0.3566, 0.8447, 0.7599], ["O", 0.2672, 0.6555, 0.6939], ["O", 0.7068, 0.3512, 0.5449], ["Zr", 0.3748, 0.7088, 0.6072], ["Hf", 0.3538, 0.6434, 0.7594], ["O", 0.7203, 0.6459, 0.4361], ["O", 0.5589, 0.532, 0.5171], ["Hf", 0.0516, 0.6951, 0.5597], ["O", 0.9758, 0.1195, 0.3116], ["Zr", 0.4319, 0.4114, 0.4504], ["O", 0.8845, 0.744, 0.7632], ["O", 0.9961, 0.4979, 0.7432], ["O", 0.1942, 0.7314, 0.6174], ["O", 0.0585, 0.3148, 0.6915], ["O", 0.1461, 0.1346, 0.693], ["O", 0.6179, 0.464, 0.7939], ["O", 0.9955, 0.2064, 0.4045], ["O", 0.8909, 0.1999, 0.6067], ["O", 0.7551, 0.0761, 0.7022], ["Hf", 0.6363, 0.2984, 0.388], ["O", 0.4363, 0.5878, 0.4186], ["Hf", 0.3391, 0.6691, 0.4667], ["O", 0.1682, 0.6831, 0.5026], ["O", 0.5209, 0.4083, 0.3829], ["O", 0.1646, 0.5153, 0.4282], ["O", 0.7766, 0.7688, 0.6653], ["O", 0.6488, 0.3497, 0.316], ["Hf", 0.8461, 0.263, 0.7342], ["O", 0.4637, 0.8951, 0.6467], ["H", 0.0106, 0.6522, 0.3418], ["H", 0.9355, 0.4914, 0.3334], ["H", 0.6204, 0.6954, 0.291], ["H", 0.5794, 0.4965, 0.1978], ["H", 0.2973, 0.6358, 0.8638], ["H", 0.3438, 0.8768, 0.7923], ["H", 0.8918, 0.7984, 0.7931], ["H", 0.0992, 0.3382, 0.9099]]}, "definitions": "The barrier for holes is the channel's valence edge less the insulator's, and that for electrons is the insulator's conduction edge less the channel's. By our own rule, the glass's valence edge passes over one filled level for every 20 anions, which in oxides usually puts it 0.2 to 0.7 eV under the highest, and with nitrogen can put it further. Its conduction edge passes over up to as many empty levels that are spread over fewer than ten atoms.", "run_times": ["r²SCAN and HSE06 on the channel in our DFT code, 2 runs (3 to 12 atoms): 8 to 30 s each on 16 vCPUs (AMD EPYC, Intel Xeon).", "melt, quench and vibrations of the glass with PET-MAD, 6 runs (99 atoms): 1,323 to 3,395 s each on 4 vCPUs (AMD EPYC, Intel Xeon).", "r²SCAN relaxation of the glass in our DFT code, 6 runs (99 atoms): 97 to 280 s each on 16 vCPUs (AMD EPYC, Intel Xeon).", "levels of the glass in our DFT code, once with HSE06 and twice with dielectric-dependent PBE0, 6 runs (99 atoms): 339 to 911 s each on 16 vCPUs (AMD EPYC, Intel Xeon).", "melt and quench of the film with PET-MAD, 16 runs (117 atoms): 685 to 2,008 s each on 4 vCPUs (AMD EPYC, Intel Xeon).", "relaxation of the sheet on the film with PET-MAD and D3, 16 runs (153 atoms): 316 to 652 s each on 4 vCPUs (AMD EPYC, Intel Xeon).", "r²SCAN+rVV10 relaxation of the stack in our DFT code, 16 runs (153 atoms): 73 to 204 s each on 16 vCPUs (AMD EPYC, Intel Xeon)."]}